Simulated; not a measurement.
{"formula": "Sr2Ag4Sn3Sb", "space_group": "P-4m2", "property": "relaxed structure and formation energy", "method": {"name": "r²SCAN", "program": "dft", "known_error": "On alloys and other crystals with few anions or none in our tests, it missed measured formation enthalpies by 0.05 eV per atom and volumes by 1.5% on average. Its competing phases and elements may have used any of our builds. Put on one zero, their energies agreed within 0.13 meV per atom in nine of ten, but about one magnetic run in fifty ended in another state."}, "notes": ["A learned potential took the relaxation's first steps, and DFT finished it. No distortion of lower symmetry was looked for, except any that an order of spins or orbitals brings, so the crystal may be unstable against one.", "The values with spin–orbit coupling rest on a further run, with no atom moved. All the others leave it out.", "The hull is built from a list of measured and predicted phases of these elements, in the same method. Most of those were relaxed by a learned potential and then loosely by DFT, which in a few left the potential's cell as it was.", "In our tests the cohesive energies of 22 transition metals missed by 0.4 eV per atom on average, and a compound carries its elements' errors in proportion.", "The states at the Fermi level are averaged over about 0.1 eV.", "A label such as Ag1 counts that element's sites, in the structure's order.", "The formation energy is relative to fcc Sr (ferromagnetic in r²SCAN, unlike the real metal; the moments lower that metal by about 8 meV per Sr atom), fcc Ag, grey Sn and rhombohedral Sb.", "Our list of phases has no other structure of this formula, so none was compared.", "r²SCAN puts grey tin, the reference for Sn, about 0.1 eV per atom too far below white tin, the metal (against the real difference in Mehl et al., arXiv:2010.07168). So a metal's formation energy can be about 0.1 eV too high for each Sn atom, as our fit to measured intermetallics also finds, with a wide scatter. That changes its energy above the hull only where elemental Sn is a competing phase."], "values": {"formation_energy_eV_per_atom": -0.371, "energy_above_hull_meV_per_atom": 83, "cohesive_energy_eV_per_atom": 3.11, "band_gap_eV": 0.0, "states_at_fermi_level_per_eV_per_atom": 0.38, "unenhanced_sommerfeld_coefficient_mJ_per_K2_per_mol_of_atoms": 0.9, "density_g_per_cm3": 6.98, "volume_Å3_per_atom": 25.79, "magnetic_order": "none", "formation_energy_with_spin_orbit_eV_per_atom": -0.371, "band_gap_with_spin_orbit_eV": 0.0, "states_at_fermi_level_with_spin_orbit_per_eV_per_atom": 0.38, "dimensions_of_bonding": 3, "is_polar": false, "nearest_neighbours_Å": {"Ag–Sn": 2.7, "Ag–Sb": 2.86, "Sr–Sn": 3.58}, "neighbours": {"Sr": "6 Sn (4 at 3.58 and 2 at 3.83 Å), 8 Ag (4 at 3.61 and 4 at 3.65 Å) and 2 Sb at 3.83 Å [1 more Sn at 4.28 Å]", "Ag1 and Ag2": "4 Sn at 2.79 Å, 4 Ag at 3.33 Å and 4 Sr at 3.65 Å", "Ag3": "3 Sn (1 at 2.70 and 2 at 2.86 Å), 2 Sb at 2.86 Å and 4 Sr at 3.61 Å", "Sn1": "4 Ag at 2.86 Å, 4 Sb at 3.33 Å and 4 Sr at 3.83 Å [distorted cuboctahedron]", "Sn2": "5 Ag (1 at 2.70 and 4 at 2.79 Å) and 4 Sr at 3.58 Å [1 more Sr at 4.28 Å]", "Sb": "4 Ag at 2.86 Å, 4 Sn at 3.33 Å and 4 Sr at 3.83 Å [distorted cuboctahedron]"}, "lowest_mixture_of_other_formulas": [{"formula": "SrAg2Sn2", "space_group": "I4/mmm", "share_of_atoms": 0.5, "formation_energy_eV_per_atom": -0.381, "structure_is_from": "the Materials Project"}, {"formula": "SrAgSb", "space_group": "P6_3/mmc", "share_of_atoms": 0.3, "formation_energy_eV_per_atom": -0.879, "structure_is_by_analogy": true}, {"formula": "Ag", "share_of_atoms": 0.1}, {"formula": "Sn", "share_of_atoms": 0.1}], "energy_above_that_mixture_meV_per_atom": 83}, "structure": {"cell": {"a": 4.711, "c": 11.618}, "sites": [["Sr", "2g", 0, 0.5, 0.2405], ["Ag", "1a", 0, 0, 0], ["Ag", "1b", 0.5, 0.5, 0], ["Ag", "2g", 0, 0.5, 0.6396], ["Sn", "1c", 0.5, 0.5, 0.5], ["Sn", "2g", 0, 0.5, 0.8717], ["Sb", "1d", 0, 0, 0.5]], "relaxed_in": "r²SCAN", "before_relaxation": {"source": "a calculated one from the Alexandria database", "space_group": "P-4m2", "cell": {"a": 4.746, "c": 11.741}, "sites": [["Sr", "2g", 0, 0.5, 0.241], ["Ag", "1a", 0, 0, 0], ["Ag", "1b", 0.5, 0.5, 0], ["Ag", "2g", 0, 0.5, 0.6403], ["Sn", "1c", 0.5, 0.5, 0.5], ["Sn", "2g", 0, 0.5, 0.8715], ["Sb", "1d", 0, 0, 0.5]]}}, "notes_on_the_results": {"notes": ["No lower state came from starting with parallel or opposed spins."]}, "run_times": {"relaxation_and_ground_state": ["The learned potential PET-MAD, first guess at the structure, which DFT may not use (10 atoms): 12 s on 4 vCPUs (AMD EPYC).", "r²SCAN single point, 8 runs (10 atoms): from 11 s (32 k-points, spin-polarised) to 28 s (128 k-points, spin-polarised, light settings) on 4 vCPUs (Intel Xeon), summing to 2.5 min.", "r²SCAN single point, 3 runs (20 atoms, 64 k-points, spin-polarised, light settings): 22 to 47 s each on 16 vCPUs (Intel Xeon), summing to 1.7 min.", "r²SCAN relaxation (10 atoms, 144 k-points, 6 steps): 16 s on 16 vCPUs (Intel Xeon).", "r²SCAN single point with band energies (10 atoms, 196 k-points, bands at 101 k-points): 33 s on 16 vCPUs (Intel Xeon).", "r²SCAN single point with density of states (10 atoms, 72 k-points, 576-point k-mesh for the density of states): 27 s on 4 vCPUs (Intel Xeon).", "r²SCAN+SOC single point with density of states (10 atoms, 72 k-points, 576-point k-mesh for the density of states): 44 s on 16 vCPUs (Intel Xeon).", "Together these used 65 vCPU-minutes."]}}